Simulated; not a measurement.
{"formula": "Cs6PbBr8", "space_group": "R-3", "property": "orbital make-up of the electronic states", "method": {"name": "r²SCAN+rVV10, with Löwdin's projections of the states", "program": "our DFT code", "known_error": "In our tests on 61 crystals, our DFT code and VASP agreed within 0.05 eV on a centre and 1 point on a share nine times in ten, but another choice of orbitals often changes a share by 10 to 60% of itself, and typically moves a centre by 0.1 eV, or by 0.3 for an early metal's d and 0.7 for a metal's p."}, "notes": ["Our DFT code projects the states on free atoms' orbitals, made orthogonal by Löwdin's method, and our own script averages over energy, so counts and shares are approximate.", "A shell's centre is the mean energy of the middle 80% of its filled states, over all its element's atoms, and its marks are the means around their 10% and 90% points. Its count includes its share of the bonds, so a formally empty shell has one too.", "Energies are from the valence-band top, and states are counted down to −17 eV. A shell may have gaps between its marks, so its centre is a mean and needn't be a level. Weight in a distant band can pull a mark far out, and the centre too.", "The shares of the highest filled and the lowest empty state are means over any states that are degenerate with them. Those within 0.3 eV can differ, since a flatter band nearby can outweigh that state.", "The rest of the states lies in shells that aren't named, such as most elements' outer s, or in no orbital, as between the atoms. Most metals' empty p shells aren't projected on, so their neighbours' counts and shares take in part of that weight.", "The empty d shell of Cs isn't projected on, so the other atoms' shares take in part of that weight.", "These states are calculated without spin–orbit coupling, which would split Br 4p, Cs 5p and Pb 6p.", "The remaining notes are on the crystal's structure and ground state.", "Without spin–orbit coupling, the gap in r²SCAN+rVV10 of a halide of Tl or Pb is typically about 10% too narrow.", "With spin–orbit coupling a gap in r²SCAN+rVV10 is usually too narrow, so it needn't be nearer the real one than the gap without."], "structure": {"cell": {"a": 10.367, "c": 20.815}, "sites": [["Cs", "18f", 0.0168, 0.407, 0.9187], ["Pb", "3a", 0, 0, 0], ["Br", "6c", 0, 0, 0.3442], ["Br", "18f", 0.0081, 0.2468, 0.082]], "relaxed_in": "r²SCAN+rVV10", "starting_structure": "a calculated one from the Alexandria database"}, "values": {"filled_shells": {"Cs 5p": {"electrons_per_atom": 6.0, "centre_eV": -6.82, "lower_mark_eV": -7.1, "upper_mark_eV": -6.6}, "Pb 6s": {"electrons_per_atom": 2.0, "centre_eV": -6.09, "lower_mark_eV": -7.4, "upper_mark_eV": -0.1}, "Pb 6p": {"electrons_per_atom": 1.4, "centre_eV": null, "lower_mark_eV": null, "upper_mark_eV": -2.0}, "Br 4p": {"electrons_per_atom": 5.7, "centre_eV": -0.92, "lower_mark_eV": -1.8, "upper_mark_eV": -0.4}}, "shares_within_0.3_eV_of_the_valence_band_top_percent": {"Br 4p": 83, "Pb 6s": 14, "the rest": 3}, "shares_within_0.3_eV_of_the_conduction_band_bottom_percent": {"Pb 6p": 60, "Br 4p": 15, "the rest": 25}, "shares_of_the_highest_filled_state_percent": {"Br 4p": 81, "Pb 6s": 16, "the rest": 3}, "shares_of_the_lowest_empty_state_percent": {"Pb 6p": 50, "Br 4p": 13, "the rest": 37}}, "ground_state": {"method": "r²SCAN+rVV10", "program": "our DFT code", "energy_above_hull_meV_per_atom": 31, "magnetic_order": "none"}, "notes_on_the_results": {"notes": ["Part of Pb 6p lies far down, among the s bands, which pull its lower mark down to −13.3 eV, and can pull its centre too, which comes out at −3.22 eV, so neither is given as a value.", "The highest energy at which Cs 5p holds most of the states is −6.45 eV, and the next band begins 4.25 eV above that."]}, "run_times": {"this_property": ["Our DFT code, r²SCAN+rVV10 single point with density of states (15 atoms, 3×3×3 k-mesh, 7×7×7 k-mesh for the density of states): 59 s on 16 vCPUs (Intel Xeon)."]}}